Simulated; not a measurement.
{"property": "segregation of a dopant, solute or vacancy to a planar fault", "host": "Au", "host_structure": "fcc", "fault": "coherent twin boundary on (1 1 1)", "guest": "La on a site of Au", "series": ["Guests on sites of Au at the coherent twin boundary on (1 1 1) in fcc Au"], "definition": "A segregation energy is that of the cell with the guest at a site, less that with it at the reference, 7.2 Å from the fault's middle. A negative one means that the fault binds the guest.", "method": "r²SCAN in VASP 6.6.1, with plane waves and PAW, in a fixed periodic cell of 168 sites, in which the faults lie 17 Å apart and the guest 10.1 Å from its images. The learned potential PET-MAD, which knows no charge, relaxed 12 starts, with the guest or its neighbours pushed off each site. r²SCAN relaxed every atom, from each ideal site, with no shake to break a start's symmetry. It took the PAW files Au and La, and our own optimiser moved the atoms. Any Bader charges are critic2's, on VASP's grid, and any moments are within the PAW spheres. The plane waves had a cutoff of 350 eV, with Gaussian smearing of 0.2 eV, and energies are taken to zero width. It was relaxed on 4×4×1 k-points, and its energy is on 6×6×2. Each final structure was run with and without spin, on the coarser mesh, and the lower state kept. PBEsol and RPBE repeated the main sites as single points on r²SCAN's structures, at 350 and 350 eV. The structures were scaled by 0.989 for PBEsol and 1.017 for RPBE, which brings the pure host to that functional's own volume. There is no spin–orbit coupling, and no vibration or temperature. Neighbours are listed out to 3.56 Å, or to 1.22 times the nearest one's distance if that is more. The clean fault's and the perfect crystal's values are from smaller cells, with their own meshes and cutoffs.", "known_errors": "No segregation energy has been checked directly. The changes that they imply in an intrinsic fault's energy missed their check against four measured alloys of Cu and Ag, with 5 to 10% of solute: all fell, as measured, but the median error was 75% (8 mJ/m²), and the three of Cu fell too far. Wider or longer cells, or denser k-meshes, moved the energies of ten substitutional solutes in nonmagnetic elemental metals by 0.005 eV (5%) on average, and at most by 0.02. Larger cells weren't tried in compounds. A search with three times the starts and no symmetry changed one of 13 cases drawn at random, none of them an interstitial, by over 0.01 eV. That was Ni in TiN, by 0.06, which can leave its site in several directions. A metal's expansion is an estimate, corrected by the finer mesh's stress and a guessed stiffness, and can differ by 0.05 Å from its relaxed structure's. Any checks and tests that are quoted were made in another program, our DFT code, on like cells. On six nonmagnetic solutes in metals, the two programs' segregation energies differed on average by 0.005 eV (6%) in r²SCAN, and 0.006 (9%) in PBEsol and RPBE.", "segregation_energy_on_the_site_nearest_the_fault's_middle_eV": {"r2SCAN": -0.079, "PBEsol": -0.054, "RPBE": -0.066}, "agreement": "The methods agree on the sign. They span 0.025, or 38% of their mean size.", "sites": [{"height_ang": 0.0, "segregation_energy_eV": {"r2SCAN": -0.079, "PBEsol": -0.054, "RPBE": -0.066}, "r2SCAN": {"without_the_guest": {"stacking": "hexagonal", "neighbours_ang": "6 Au at 2.918, 6 Au at 2.928"}, "neighbours_ang": "6 Au at 3.018, 6 Au at 3.064", "move_off_the_site_ang": 0.0, "bader_charge_e": 1.7, "segregation_on_the_coarser_mesh_eV": -0.103}}, {"height_ang": -2.39, "segregation_energy_eV": {"r2SCAN": -0.051, "PBEsol": -0.05, "RPBE": -0.043}, "r2SCAN": {"without_the_guest": {"stacking": "cubic", "neighbours_ang": "9 Au at 2.918, 3 Au at 2.928"}, "neighbours_ang": "6 Au at 3.001, 3 Au at 3.047, 3 Au at 3.062", "move_off_the_site_ang": 0.03, "bader_charge_e": 1.6, "segregation_on_the_coarser_mesh_eV": -0.054}}, {"height_ang": -4.78, "segregation_energy_eV": {"r2SCAN": -0.005}, "r2SCAN": {"without_the_guest": {"stacking": "cubic", "neighbours_ang": "12 Au at 2.918"}, "neighbours_ang": "6 Au at 3.002, 6 Au at 3.048", "move_off_the_site_ang": 0.0, "bader_charge_e": 1.6, "segregation_on_the_coarser_mesh_eV": -0.009}}, {"height_ang": -7.16, "role": "the reference", "stands_at_eV": 0.0, "r2SCAN": {"without_the_guest": {"stacking": "cubic", "neighbours_ang": "12 Au at 2.918"}, "neighbours_ang": "6 Au at 3.001, 6 Au at 3.050", "move_off_the_site_ang": 0.0, "bader_charge_e": 1.6}}], "change_in_the_fault's_energy_for_each_percent_of_those_sites_mJ_per_m2": {"about": "It's an estimate for dilute guests spread at random, with no segregation. One part sums the energies on the 3 atomic planes of Au nearest the fault, and is uncertain by about 0.3, from the reference alone. The other is from the clean fault's energies in our DFT code under biaxial strains of ±2%, as each per cent changes the lattice by +0.313%, taken as alike along all axes.", "r2SCAN": -1.4, "its_parts": {"from_the_sites": -3.9, "from_the_lattice": 2.5}}, "relaxation_volume_at_the_reference_from_the_cell's_pressure_r2SCAN_ang3": 16.5, "clean_fault_r2SCAN": {"energy_mJ_per_m2": 14.7, "expansion_along_the_normal_ang": 0.02, "volume_for_each_site_ang3": 17.6}, "perfect_crystal_r2SCAN": {"space_group": "Fm-3m (225)", "unstrained_cell_to_which_the_indices_refer": {"a_ang": 4.127, "b_ang": 4.127, "c_ang": 4.127, "alpha": 90.0, "beta": 90.0, "gamma": 90.0}, "bulk_modulus_at_fixed_shape_and_sites_GPa": 155}, "structures_r2SCAN": {"about": "The atoms are those nearest the guest, in Å from it, with z along the fault's normal.", "cell_ang": [[8.754, -5.054, 0.0], [0.0, 10.108, 0.0], [0.0, 0.0, 33.417]], "at_a_height_of_0.0_ang": ["La 0.000 0.000 0.000", "Au 1.578 2.572 0.000", "Au 3.017 0.080 0.000", "Au -1.439 -2.652 0.000", "Au 1.439 -2.652 0.000", "Au -3.017 0.080 0.000", "Au -1.578 2.572 0.000", "Au 1.515 0.875 -2.516", "Au 1.515 0.875 2.516", "Au 0.000 -1.749 -2.516", "Au 0.000 -1.749 2.516", "Au -1.515 0.875 -2.516", "Au -1.515 0.875 2.516", "Au -2.854 -1.648 -2.382", "Au -2.854 -1.648 2.382", "Au 2.854 -1.648 -2.382", "Au 2.854 -1.648 2.382", "Au 0.000 3.296 -2.382", "Au 0.000 3.296 2.382", "Au -4.296 -2.480 0.000", "Au 0.000 4.961 0.000", "Au 4.296 -2.480 0.000", "Au 1.443 -4.267 -2.432", "Au 1.443 -4.267 2.432", "Au -2.974 3.383 -2.432", "Au -2.974 3.383 2.432", "Au -1.462 -0.844 -4.847", "Au -1.462 -0.844 4.847", "Au 1.462 -0.844 -4.847", "Au 1.462 -0.844 4.847"], "at_the_reference": ["La 0.000 0.000 0.000", "Au 1.500 2.599 -0.001", "Au 3.001 0.000 -0.001", "Au -1.501 -2.599 -0.001", "Au 1.501 -2.599 -0.001", "Au -3.001 0.000 -0.001", "Au -1.500 2.599 -0.001", "Au -1.514 -0.874 2.498", "Au 1.514 -0.874 2.498", "Au 0.000 1.749 2.498", "Au 1.513 0.874 -2.500", "Au 0.000 -1.747 -2.500", "Au -1.513 0.874 -2.500", "Au 2.879 1.662 2.390", "Au 0.000 -3.325 2.390", "Au -2.879 1.662 2.390", "Au -2.880 -1.663 -2.391", "Au 2.880 -1.663 -2.391", "Au 0.000 3.325 -2.391", "Au 4.377 2.527 -0.001", "Au 0.000 -5.054 -0.001", "Au -4.377 2.527 -0.001", "Au 2.955 -3.381 2.419", "Au 1.451 -4.250 -2.420", "Au -1.451 4.250 2.419", "Au -2.955 3.381 -2.420", "Au 1.462 0.844 4.828", "Au 0.000 -1.688 4.828", "Au -1.462 0.844 4.828", "Au -1.462 -0.844 -4.832"]}, "run_times": ["r²SCAN relaxation of the perfect crystal, in VASP (1 atoms): 424 s on 16 vCPUs (AMD EPYC).", "r²SCAN relaxation of a fault, with single points of it and of the perfect crystal, in VASP (14 atoms): 2,223 s on 32 vCPUs (AMD EPYC).", "a search of a guest's sites and forms on the learned potential PET-MAD (168 atoms): 42 s on 16 vCPUs (AMD EPYC).", "r²SCAN runs of the wide cell without a guest, in VASP, 2 runs (168 atoms): 4,488 to 20,557 s each on 32 vCPUs (AMD EPYC).", "r²SCAN relaxation and single point of a guest at one site, in VASP, 4 runs (168 atoms): 42,587 to 57,295 s each on 32 vCPUs (AMD EPYC).", "PBEsol search for the perfect crystal's volume, in VASP (1 atoms): 59 s on 16 vCPUs (Intel Xeon).", "PBEsol single points on r²SCAN's structures, in VASP, 3 runs (168 atoms): 8,519 to 11,794 s each on 32 vCPUs (Intel Xeon).", "RPBE search for the perfect crystal's volume, in VASP (1 atoms): 77 s on 16 vCPUs (Intel Xeon).", "RPBE single points on r²SCAN's structures, in VASP, 3 runs (168 atoms): 14,058 to 15,762 s each on 32 vCPUs (AMD EPYC)."]}